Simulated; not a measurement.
{"formula": "Ba8Rh2F", "space_group": "C2/m", "property": "plasma frequency and Fermi velocity", "method": {"name": "r²SCAN+rVV10", "program": "The DFT code and BoltzTraP2 26.3.1", "known_error": "In our tests on 28 metals, its plasma frequencies missed the measured ones by 13% in the median and were mostly too high, most of all in the magnets Fe and FeSn, at 1.7 and 2.6 times the measured."}, "notes": ["BoltzTraP2 interpolated the bands from 440 irreducible k-points. The sums over the Fermi surface are at 300 K, without spin–orbit coupling. The plasma frequency is Drude's, unscreened. All electrons are taken to have one mean free path λ, which isn't calculated. Correlations that make electrons heavier are left out.", "These are the figures of the magnetic order that is given, and can change much with that order."], "structure": {"cell": {"a": 14.641, "b": 9.223, "c": 7.344, "beta": 95}, "sites": [["Ba", "4i", 0.122, 0, 0.2742], ["Ba", "4i", 0.377, 0, 0.6993], ["Ba", "8j", 0.1359, 0.239, 0.821], ["Rh", "4i", 0.2631, 0, 0.0017], ["F", "2a", 0, 0, 0]], "relaxed_in": "r²SCAN+rVV10", "starting_structure": "a calculated one from the Alexandria database"}, "values": {"plasma_frequency_eV": 1.76, "rms_fermi_velocity_1e5_m_per_s": 2.79, "resistivity_times_mean_free_path_1e-16_ohm_m2": 47.5, "lowest_plasma_frequency_eV": 1.04, "highest_plasma_frequency_eV": 2.3, "resistivity_times_mean_free_path_along_best_axis_1e-16_ohm_m2": 28.1, "resistivity_times_mean_free_path_along_worst_axis_1e-16_ohm_m2": 123}, "ground_state": {"method": "r²SCAN+rVV10", "program": "dft", "energy_above_hull_meV_per_atom": null, "magnetic_order": "antiferromagnetic", "kind_of_order_is_decided_in_this_method": false}, "notes_on_the_results": {"notes": ["The plasma frequency is 2.30 eV along b, 1.70 at 23° from [101] and 1.04 at 13° from [10−1], with a root mean square of 1.76. On their own k-mesh, these sums have 0.68 states per eV and atom at the Fermi level.", "The resistivity times λ is 28.1 × 10⁻¹⁶ Ω m² along b, 51.1 at 21° from [101] and 123 at 16° from [10−1], with a harmonic mean of 47.5.", "The remaining notes are on the crystal's structure and ground state.", "The magnetic order is undecided, since the lowest states are too close to rank with confidence. The spin density's absolute value adds up to 1.86 μB per formula unit, and the moments within atomic spheres, without their signs, to 0.15. Before it's relaxed, this state lies 4.4 meV per atom below the one without spin, and 4.2 on a finer k-mesh. Another pattern of the spins is too close in energy to rank, so the pattern is in doubt, and with it the bands near the Fermi level. DFT often gives a metal weak moments that the real one lacks, so this one's may not be real.", "The lowest ferrimagnetic state lies 0.2 meV per atom above this one, with the full k-points and before either is relaxed.", "The energy above the hull has no value, since the competing phases weren't searched for spins that no one atom holds, which could lower them too. The crystal's state without spin lies at least 80 meV per atom above the hull, by our list of measured and predicted phases in the same method, and perhaps much more."]}, "run_times": {"this_property": ["r²SCAN+rVV10 single point with band energies, 7 runs (22 atoms, 96 k-points, spin-polarised): from 3.2 min (bands at 32 k-points) to 14 min (bands at 72 k-points) on 16 vCPUs (Intel Xeon), summing to 56 min.", "BoltzTraP2, band interpolation and Boltzmann transport, 4 runs (22 atoms, 22 bands): from 3 s (32 irreducible k-points) to 4 s (440 irreducible k-points) on 4 vCPUs (AMD EPYC), summing to 13 s.", "Together these used 15 vCPU-hours."]}}